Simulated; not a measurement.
{"formula": "MgAg", "space_group": "Pm-3m", "property": "the bulk modulus, at the volume where the RPA's energy is least", "method": {"name": "the RPA on the bulk modulus, starting from the crystal as relaxed in r²SCAN", "program": "our DFT code", "by_quantity": ["bulk modulus: RPA"], "in_general": "Exact exchange plus correlation in the random-phase approximation (RPA), on r²SCAN's orbitals, at five volumes, without vibrations. The ground state's own method gives the curve's shape. Against measurements listed by Goldzak et al. (2022) and Levämäki et al. (2014), it missed on average by 2% for seven simple insulators, 4% for ten nonmagnetic transition metals and 7% for five soft metals. r²SCAN missed by 3, 8 and 6%. VASP gives the exchange and correlation energies, or our DFT code for a soft metal, and in a check the other repeats them. Our own scripts choose the cells, combine and extrapolate the runs, and fit the curve.", "caveats": ["The error is judged from the energies' scatter and their changes with the settings, and from the error of the volume, on which a modulus depends steeply. It leaves out the RPA's own error."]}, "notes": ["Our DFT code calculated the energy by the RPA, with exact exchange, on r²SCAN's orbitals, at 14.76, 16.32, 18.03, 19.93 and 22.02 Å³ per atom.", "The error is judged from the energies' scatter and their changes with the settings, and from the error of the volume, on which a modulus depends steeply. It leaves out the RPA's own error. The calculations went as far as 216 k-points."], "values": {"bulk_modulus_by_the_RPA_in_GPa": 71}, "structure": {"cell": {"a": 3.304}, "sites": [["Mg", "1a", 0, 0, 0], ["Ag", "1b", 0.5, 0.5, 0.5]], "relaxed_in": "r²SCAN", "starting_structure": "a measured one from the Crystallography Open Database"}, "notes_on_the_results": {"notes": ["Bulk modulus by the RPA: 71 ± 4 GPa, at zero pressure and without vibrations. That is at 17.88 Å³ per atom, where its energy is least.", "From the same cells r²SCAN gives 70 GPa, at its own 18.03 Å³ per atom. The two methods' own moduli differ by no more than the error, so this doesn't settle which is the larger.", "At those volumes the RPA's energy lies 172, 35, 0, 42 and 142 meV per atom above the lowest of them, and r²SCAN's figures are 189, 43, 0, 36 and 133.", "r²SCAN's curve is scaled and tilted to fit the RPA's energies, which scatter about it by 0.6 meV per atom. The symmetry is kept, so nothing here tests whether the crystal is stable."], "on_the_method": {"uncertainty_of_the_calculation": {"bulk modulus": "3.4 GPa"}}}, "run_times": {"this_calculation": ["Our DFT code, r²SCAN relaxation in a fixed cell, 5 runs (2 atoms, 5,488 k-points, 1 step): 4 to 8 s each on 4 vCPUs (AMD EPYC), summing to 27 s.", "Our DFT code, RPA@r²SCAN total energy at reduced cutoffs with its ground state, 10 runs (2 atoms, 200 eV response cutoff): from 25 s (4×4×4 k-mesh, 82 empty bands) to 14 min (6×6×6 k-mesh, 67 empty bands) on 16 vCPUs (AMD EPYC), summing to 32 min.", "Our DFT code, r²SCAN single point, 5 runs (2 atoms, 800 eV cutoff): from 2 s (15×15×15 k-mesh) to 4 s (17×17×17 k-mesh) on 4 vCPUs (AMD EPYC), summing to 14 s.", "Our DFT code, RPA@r²SCAN total energy with its ground state, 5 runs (2 atoms, 4×4×4 k-mesh, 400 eV response cutoff): from 40 s (190 empty bands) to 3.9 min (256 empty bands) on 16 vCPUs (AMD EPYC), summing to 7.5 min.", "Together these used 11 vCPU-hours."]}}